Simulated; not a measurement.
{"step": "NH3* + O* → NH2* + OH*", "face": "Ni(111)", "about": "Part of a network of reactions for the thermal atomic layer deposition of Ni on itself. The slab was cut from the crystal at rev-vdW-DF2's lattice (a = 3.497 Å), and is 6.1 Å thick, with its lowest 50% of atoms held. It's a magnet in rev-vdW-DF2, with up to 0.7 μB on an atom, and the learned potentials that proposed its structures take no spin. In rev-vdW-DF2's tests of this slab with Cl, CO and an adatom, a finer k-mesh than the energies' moved an energy of adsorption by up to 0.01 eV (0.8%), a wider cell (where the site was the same) by 0.007 eV (0.4%), and more held layers by 0.01 eV (0.6%), where the percentages are of those energies' mean size. r²SCAN+rVV10 makes the clean slab a stronger magnet than rev-vdW-DF2 does (0.81 μB an atom against 0.65), and can stand apart on it: counted from CH₄ and H₂, it puts a C atom 0.48 eV higher, against at most 0.13 on the pure metals without spin.", "method": "Plane-wave PAW DFT in our DFT code. rev-vdW-DF2 made the structures and vibrations, from starts that learned potentials proposed, and r²SCAN+rVV10, optB88-vdW and RPBE are single points on those structures. optB88-vdW is close kin to rev-vdW-DF2, so their agreement shows little, and RPBE has no dispersion, so it binds large fragments too weakly. A star marks what is adsorbed. Each fragment is alone in its cell on a clean face, where a film that grows is crowded and rough. Energies are electronic, with no zero-point energy unless they say so. The slab is Ni64, with its lowest 32 atoms held, in a cell of 0.85 nm² by 22.5 Å, with a dipole correction. Its k-mesh is 2×2 shifted for structures and 3×3 shifted for energies, which are extrapolated from a Gaussian smearing of 0.2 eV. Each energy had a search for lower electronic states. rev-vdW-DF2's also tested for a magnet, and the other methods have spin only where it found one. Wavenumbers are with the slab held still, so by the reduced mass the stretch of a bond to one of its atoms is too low, by up to about half where that atom is much the lighter. Reactants and products are each at their lowest found, and apart, from runs that aren't among those timed here. Atoms count as bonded within 1.22 times the sum of their covalent radii plus 0.1 Å, and hollows of different stacking aren't told apart.", "search": "The learned potential PET-MAD began 18 scans and 40 guesses with the bonds half made, and refined the lowest, which it also tried at 24 other places. Another learned potential climbed from 32 copies of the lowest tops. DFT tried 2 of the lowest paths, and a lower one may exist. Moves between sites and conformers are taken to be faster than the step. One calculator jumped between all these structures, which is the likely cause of any warning on its trajectory's energy.", "known_errors": ["Against 15 barriers of small molecules on Ru, Rh, Ir and NiAl, derived from measurements (three are those of functionals that match molecular beams, one of them RPBE), the mean absolute error was 0.41 eV (46% of the mean size) in rev-vdW-DF2, 0.50 (55%) in r²SCAN+rVV10, 0.35 (39%) in optB88-vdW and 0.16 (18%) in RPBE. On average rev-vdW-DF2 put the 7 from the gas 0.56 eV (77%) too low, the 5 splittings on the surface 0.29 eV (31%) too low and the 3 recombinations 0.28 eV (22%) too high. In rev-vdW-DF2, 29 differences between them of over 0.2 eV (0.87 on average) were 58% off, and 86% had the right sign. So rev-vdW-DF2 missed our pass mark (0.2 eV and 25%, with differences under 50% off and 85% right in sign). RPBE met it. Trends between faces are barely tested. No measured case had a halogen, a precursor or a large ligand, or was on Mo or a silicide.", "A random 162 steps were searched again on PET-MAD alone, about three times as hard and from another seed. In rev-vdW-DF2 its top was over 0.1 eV lower (about 14% of a typical barrier) in 24, and that much higher in 11. Only 10 of the lower ones were converged saddles that lead to the products, and those were at most 0.5 eV lower.", "As a test of the program alone, VASP made r²SCAN+rVV10 single points on the same structures for 1099 steps of smaller fragments without spin. Its barriers differed from our DFT code's by a mean 0.004 eV (0.6% of their mean size), and by at most 0.03."], "outcome": "The top is a saddle that was converged on DFT's forces, with a negative curvature along its mode. DFT relaxations from its two sides gave the structures before and after it. Those could stop at 0.05 eV/Å, so either may be a shelf and no true minimum.", "top_above_the_reactants_eV": {"rev-vdW-DF2": 1.02, "r²SCAN+rVV10": 0.79, "optB88-vdW": 1.0, "RPBE": 1.07, "range": "0.28 eV, 29% of their mean size (0.23 eV without RPBE)"}, "reaction_energy_eV": {"rev-vdW-DF2": 0.24, "r²SCAN+rVV10": -0.02, "optB88-vdW": 0.25, "RPBE": 0.4, "range": "0.42 eV, 185% of their mean size (0.27 eV without RPBE)", "signs": "too near zero to tell"}, "rates": {"about": "By transition-state theory, at kT/h over the highest in free energy of the top and the two sides, with no tunnelling, diffusion or count of equivalent paths. Where two fragments meet, a constant is per site, and is to be multiplied by both coverages. The adsorbate's atoms vibrate harmonically on a rigid slab, with imaginary modes and those under 50 cm⁻¹ raised to that, which understates the entropy of what is loosely bound.", "°C": [200, 300, 400], "forward": {"rev-vdW-DF2_zero_point_change_to_the_top_eV": -0.12, "rev-vdW-DF2_prefactor_over_the_top_at_300_°C_per_s": "4.2e+12", "log10_rate_constant_per_s": {"rev-vdW-DF2": [2.9, 4.7, 5.9], "r²SCAN+rVV10": [5.3, 6.7, 7.6], "optB88-vdW": [3.1, 4.8, 6.1], "RPBE": [2.4, 4.3, 5.6], "range": [2.9, 2.4, 2.0], "range_without_RPBE": [2.4, 2.0, 1.7]}}, "backward": {"rev-vdW-DF2_zero_point_change_to_the_top_eV": -0.06, "rev-vdW-DF2_prefactor_over_the_top_at_300_°C_per_s": "3.3e+13", "log10_rate_constant_per_s": {"rev-vdW-DF2": [5.9, 7.3, 8.2], "r²SCAN+rVV10": [5.4, 6.9, 7.9], "optB88-vdW": [6.1, 7.5, 8.4], "RPBE": [7.0, 8.2, 9.0], "range": [1.6, 1.3, 1.1], "range_without_RPBE": [0.7, 0.6, 0.5]}}}, "in_rev-vdW-DF2": {"apart": {"NH3*": "N to 1 Ni", "O*": "O to 3 Ni", "NH2*": "N to 2 Ni", "OH*": "O to 3 Ni"}, "along_the_path": {"before": {"eV_against_the_top_on_the_structures_mesh": -1.16, "parting_N1–H4_Å": 1.03, "forming_H4–O5_Å": 2.17, "bonded": "N to 1 Ni; O to 3 Ni"}, "top": {"eV_against_the_top_on_the_structures_mesh": 0.0, "parting_N1–H4_Å": 2.39, "forming_H4–O5_Å": 0.98, "bonded": "N to 1 Ni; O to 3 Ni"}, "after": {"eV_against_the_top_on_the_structures_mesh": -0.71, "parting_N1–H4_Å": 4.07, "forming_H4–O5_Å": 0.97, "bonded": "N to 2 Ni; O to 3 Ni"}}, "at_the_top": {"bonds_to_the_slab_Å": {"N1–Ni(s)": [1.85], "O5–Ni(s)": [1.94, 1.94, 2.03]}, "own_bonds_Å": {"N1–H2": 1.03, "N1–H3": 1.03, "H4–O5": 0.98}, "bader_charge_e": -0.86, "bader_charges_e": {"N1": -1.02, "H2": 0.34, "H3": 0.34, "H4": 0.59, "O5": -1.11}, "work_function_eV": {"clean": 5.33, "with_it": 4.8}, "d_band_centre_of_the_bonded_atoms_when_clean_eV": -1.46, "moment_of_the_cell_μB": {"clean": 41.45, "with_it": 41.71}, "largest_move_of_a_slab_atom_Å": 0.15, "wavenumbers_cm-1": "167i 74 123 243 301 395 469 530 548 637 694 1473 3321 3415 3440", "structure_Å": "N1 0.00 0.00 1.99; H2 0.80 0.48 2.41; H3 -0.85 0.40 2.40; H4 0.03 -2.38 2.13; O5 0.02 -2.97 1.33; Ni(s) 0.02 -0.19 0.14; Ni(s) -1.27 -2.36 0.03; Ni(s) 0.03 -4.57 0.09; Ni(s) 1.32 -2.36 0.03"}}, "notes_on_the_results": {"doubts": ["The minimum just before the top, with the reactants side by side, lies 0.14 eV below them apart, so the barrier from there is that much higher."]}, "run_times": ["a search for a fragment's poses with the learned potential PET-MAD (68 atoms): 80 s on 16 vCPUs (AMD EPYC).", "a search for a step's saddles with the learned potential PET-MAD (69 atoms): 665 s on 16 vCPUs (AMD EPYC).", "rev-vdW-DF2 search for a saddle and its ends in our DFT code, with the learned potential PET-MAD choosing the steps (69 atoms): 845 s on 16 vCPUs (AMD EPYC).", "rev-vdW-DF2 relaxation of a slab in our DFT code (64 atoms): 78 s on 16 vCPUs (AMD EPYC).", "rev-vdW-DF2 single point on a slab in our DFT code, with a search for lower electronic states, 3 runs (64 to 69 atoms): 145 to 168 s each on 16 vCPUs (AMD EPYC, Intel Xeon).", "r²SCAN+rVV10 single point on a slab in our DFT code, with a search for lower electronic states, 2 runs (64 to 69 atoms): 417 to 550 s each on 16 vCPUs (AMD EPYC, Intel Xeon).", "optB88-vdW single point on a slab in our DFT code, with a search for lower electronic states, 2 runs (64 to 69 atoms): 158 to 206 s each on 16 vCPUs (AMD EPYC).", "RPBE single point on a slab in our DFT code, with a search for lower electronic states, 2 runs (64 to 69 atoms): 117 to 316 s each on 16 vCPUs (AMD EPYC, Intel Xeon).", "searches for saddles and their ends with a learned potential, and not DFT (69 atoms): 22 s on one shared H100.", "rev-vdW-DF2 force constants of an adsorbate by finite differences in our DFT code (69 atoms): 530 s on 16 vCPUs (AMD EPYC)."]}